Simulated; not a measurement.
{"formula": "Ge3N4", "space_group": "P31c", "property": "point defect", "of": {"defect": "S on N's site", "site": ["N", "6c", 0.0032, 0.6835, 0.0428]}, "method": {"name": "r²SCAN supercell at one k-point, searched from several starting structures in PBEsol, relaxed in VASP, given its energies by single points in our DFT code, corrected for its size, and set against HSE06's band edges", "program": "VASP 6.6.1 for the supercells' structures, with our DFT code for their energies, our DFT code for the band edges and the permittivity, and pydefect 0.10.1 for the correction", "known_error": "Twenty donors' levels were 0.15 eV from measured ones on average, but the seven deeper than 0.1 eV were 0.4 off and the worst 1.4; formation energies were 0.5 eV off for Schottky and Frenkel pairs, nearly all in halides, and a like calculation of neutral oxygen vacancies was 0.8 eV off. All those tests but the oxygen vacancies' had VASP's energies for the supercells, and not our DFT code's. The cells weren't relaxed again in our DFT code, which would usually change the energies only slightly."}, "notes": ["The remaining notes are on the crystal's structure and ground state.", "The gap in r²SCAN is typically 20 to 30% too narrow, by our tests."], "caution": "Some of these results are doubtful; see the notes after them.", "values": {"host_band_gap_eV": 3.8, "stable_charges": [1, -1], "transition_levels": [{"charges": "+1/-1", "above_valence_band_eV": 3.24, "below_conduction_band_eV": 0.56}], "formation_energy_with_fermi_level_at_valence_band_top_eV": {"+1": -0.04, "-1": 6.44, "-2": 10.29, "-3": 14.34}, "formation_energy_with_fermi_level_in_mid_gap_eV": 1.85, "growth_for_these_energies": {"chemical_potentials_from_elements_at_0_K_eV": {"S": -0.6, "N": -0.29}, "in_equilibrium_with": ["elemental Ge", "solid GeS₂ from the Materials Project"]}}, "structure": {"cell": {"a": 8.215, "c": 5.94}, "sites": [["Ge", "6c", 0.0823, 0.5115, 0], ["Ge", "6c", 0.0859, 0.8326, 0.2963], ["N", "2a", 0, 0, 0.2972], ["N", "2b", "1/3", "2/3", 0.9391], ["N", "6c", 0.0032, 0.6835, 0.0428], ["N", "6c", 0.0447, 0.3884, 0.2722]], "relaxed_in": "r²SCAN", "starting_structure": "a calculated one from the Materials Project"}, "ground_state": {"method": "r²SCAN", "program": "our DFT code", "energy_above_hull_meV_per_atom": 0, "magnetic_order": "none"}, "notes_on_the_results": {"notes": ["Charges from +1 to −3 were calculated, in a supercell of 84 atoms whose images lie 10.1 Å apart. There, at one mean-value k-point, away from Γ, VASP relaxed 24 defect structures with PBEsol, and then, with r²SCAN, the best at each charge that the defect held. A relaxation stops, often at its first step in the second functional, once it is predicted to gain under 4 meV more in the first or 8 meV in the second, and that gain is counted. One that runs out of steps may have up to 50 meV left. The size correction (after Kumagai and Oba) uses a static permittivity of 9.1 to 9.2 by axis. Of three sites it is on the one that is lowest at a charge of +1, by 0.24 and 0.71 eV in PBEsol. Its other charges were started only there, and on another site its levels may differ. Of the four sites that N has, only three were calculated.", "Aligned by the mean electrostatic potential, HSE06's valence-band top lies 0.63 eV below r²SCAN's, and its conduction-band bottom 0.32 eV above r²SCAN's, whose gap is 2.84 eV with the supercell's settings. Unless it is said below, a deep level stays put while those edges move, so its depth changes by that edge's shift.", "The formation energies and levels are from single points in our DFT code with r²SCAN, at the same k-point, on the structures that VASP relaxed: the perfect cell's and the defect's at charges of +1, 0, −1, −2 and −3, and also as the trapped electron distorts it. The elements' energies are our DFT code's too, as the chemical potentials are. The structures, the spins, the orbitals that decide which states count and the relaxation that follows a capture are VASP's. So are r²SCAN's own gap and band edges above.", "The level (+1/−1) takes more than one electron at once (negative U), and there the charge 0 lies 0.17 eV higher with its electron self-trapped (and its self-interaction taken out).", "At a charge of +1, it has 3 Ge at 2.20 to 2.25 Å, where N had 3 Ge at 1.84 Å, and lies 0.6 Å off the site. At a charge of −1, it has 2 Ge at 2.19 to 2.24 Å, where N had 3 Ge at 1.84 Å (of which 1 Ge is now 3.15 Å away), and lies 1.7 Å off the site.", "At a charge of −3 it or the atoms near it can rearrange, but the best such structure that was found misses being stable by 0.31 eV where it comes nearest: it has 3 Ge at 2.42 to 2.69 Å and 2 N at 2.89 to 2.94 Å, where N had 3 Ge at 1.84 Å and 2 N at 3.07 Å (of which 1 Ge is now 3.37 Å away), and lies 2.2 Å off the site.", "By these energies the crystal can't form from N₂ at 1000 K and 1 bar (−1.03 eV for N), so the growth that needs the least of that gas is taken, whether or not it is the best.", "The following capture's numbers are only for information, and aren't settled, since one of its two states is never stable. At a charge of 0 the defect can capture a hole from the valence-band top, which frees 3.41 eV. The atoms then move, by 4.6 amu^½ Å in mass-weighted distance, and give 1.61 eV to phonons, so the emission peaks at 1.80 eV. Of that relaxation, 0.21 eV is the correction for the cell's size, mostly for the ions' polarisation beyond it. The motion and its forces are only those within the cell. By the forces that set off that motion, the phonons' mean energy is 44 meV, and so the Huang–Rhys factor is 37. That makes the band 0.63 eV wide at half its height in the cold, and 0.75 eV at 300 K. The two states' parabolas cross 0.50 eV up, which is the classical barrier to capture without light. Any error in HSE06's gap passes into these energies. This capture is at the level (+1/0), 3.41 eV above the valence-band top and 0.39 eV below the conduction-band bottom. That isn't among the levels above, since the state at a charge of 0 misses being stable by 0.17 eV where it comes nearest. In that state the electron traps itself. 37% of its orbital is on one Ge, with 20% on one S and 18% in all on two N nearby. The Ge's 3 bonds to N, of 1.82 Å, lengthen by 0.05 Å, and its bond to S, of 2.24 Å, lengthens by 0.36 Å. The Ge moves 0.20 Å relative to those neighbours.", "With the Fermi level at the valence-band top, the formation energy is 3.37 eV at a charge of 0. By these runs that charge is never stable.", "With the Fermi level less than 0.04 eV above the valence-band top its energy is below zero, so it would form until it had pushed the Fermi level back. The supercell's shape and volume were held, and the strain around this S reaches its images, so the formation energies may be too high or too low.", "Only the nearest neighbours are listed, so longer bonds may be left out. HSE06 often makes so wide a gap too narrow, by a few tenths of an eV or, in the widest, by over 2 eV, so levels may lie further from one edge or both than is given, and one just inside the true gap may be missed. The edges' error also passes into the formation energies of charged states, and of those with a shallow or localised carrier."]}, "run_times": {"this_property": ["Our DFT code, r²SCAN single point, 8 runs: from 18 s (84 atoms, 1 k-point, charged cell) to 61 s (84 atoms, 1 k-point) on 4 vCPUs, summing to 4.8 min.", "Our DFT code, HSE06 single point with band energies (28 atoms, 36 k-points, bands at 1 k-point): 1.8 min on 16 vCPUs (AMD EPYC).", "Our DFT code, r²SCAN single point with band energies, 2 runs (28 atoms, 80 k-points): 23 s (bands at 4 k-points) and 66 s (bands at 13 k-points) on 4 vCPUs.", "Our DFT code, r²SCAN DFPT Γ-point phonons, permittivity and Born charges with their ground state (28 atoms, 80 k-points, further k-points of its own for the field's response): 2.8 min on 16 vCPUs (AMD EPYC).", "pydefect, finite-size charge corrections, 31 runs: 2 to 5 s each on 4 vCPUs (AMD EPYC), summing to 83 s.", "Its runs, timed or not, include those on the perfect crystal, and any on an element, but not those behind its hull of competing phases."]}}